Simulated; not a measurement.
{"material": "amorphous Si₀.₈B₀.₂O₁.₉ on InGaAs₂", "family": "amorphous insulators on silicon, germanium and other cubic channels", "design": {"channel": "InGaAs2", "host": "Si", "guest": "B", "share": 0.2, "nitrogen": 0}, "what": "one periodic stack of amorphous Si₀.₈B₀.₂O₁.₉ and InGaAs₂(001), with two interfaces", "formula": "Ga24In24As40B12O126Si48", "method": "A stack is periodic, with two abrupt interfaces on InGaAs₂(001), and has no native oxide, interlayer, hydrogen or fixed charge. Both of the channel's faces end in Ga and In. The insulator has just enough extra anions to take the electrons of the faces' cut bonds. The channel is an unstrained, ordered cell of eight atoms, and not a random alloy. The insulator was melted and quenched between the faces by the learned potential PET-MAD, with every mass set to 25 u, under restraints that keep the channel whole, its back bonds free of anions, the anions apart and the film unpolarised. Then r²SCAN relaxed it for up to about eight steps at one k-point, with the channel's inner planes held, and lined up the two sides by the potentials at their atoms. The insulator's edges are medians over 6 cells of the glass alone, which PET-MAD quenched and r²SCAN relaxed. They are from PBE0 with 1/ε∞ of exact exchange, in one snapshot of PET-MAD's zero-point and 300 K vibrations. The channel's edges are HSE06's at r²SCAN's lattice, with the valence edge raised as spin–orbit coupling raises r²SCAN's. The code is our DFT code, but for the channel's lattice and spin–orbit shift and the glass's ε∞, which are VASP's.", "check_against_measurements": {"summary": "This method failed its check, against internal photoemission from one group on 12 channels and photoemission from seven groups on silicon. Between channels, a change in the insulator's conduction edge over the channel's valence edge was 0.68 eV off (root mean square), where 0.5 was allowed and predicting no change gives 0.70. A change of insulator was 0.69 eV off for electrons, against 0.64, and 0.87 for holes, against 0.92. Without silica, both were about twice as far off as predicting no change. Against internal photoemission, the conduction edges of insulators other than silica lay 0.5 eV too low on silicon, on average, and 0.5 eV too high on germanium. Barriers for holes were 0.7 eV too high on average, and Al₂O₃'s and HfO₂'s on silicon 0.9 to 2.3 eV too high. Nine of the alloy channels weren't compared, SiGe among them. The channel's gap, which the barrier for electrons subtracts, is unchecked, as are the density, the permittivity and the bonds.", "properties": {}}, "caveats": ["The potential feels no long-range field, and it sets where the ions near the interface end up, and so the interface's dipole. Melting eight pairs again in r²SCAN moved their mean barriers by up to 0.7 eV, and the standard errors leave that out.", "A stack has a gap if r²SCAN gives it over 0.3 eV at its one k-point. The others are averaged in, and the mean is unsound if they are the majority.", "By our own rule, a cell is partly crystallised if its cations' strongest Bragg peak is over half a perfect crystal's. Glassy ones have 0.15 to 0.4 of it, and some lie between.", "The hybrid's gaps of these glasses can miss those of real films by about 2 eV either way. Silica's is 9.9 eV against a measured 8.9 (Afanas'ev and Stesmans, 2000)."], "this_stack": {"electron_barrier_ev": 3.88, "hole_barrier_ev": 5.719, "r2scan_gap_at_one_k_point_ev": 1.338}, "mean_of_all_stacks": {"electron_barrier_ev": 4.721, "hole_barrier_ev": 4.878, "percent_with_a_gap": 90.0}, "partly_crystallised": false, "strongest_bragg_peak_of_the_cations": 0.137, "mean_atom_of_the_channel_faces": {"bonds_to_insulator_anions": 2.062, "bonds_to_insulator_cations": 0.125, "bonds_along_the_face": 0.0, "share_with_under_four_bonds": 0.125}, "largest_force_left_ev_angstrom": 0.078, "quench_ps": 13.8, "structure_from_learned_potential": {"lattice_angstrom": [[11.782, 0.0, 0.0], [0.0, 11.782, 0.0], [0.0, 0.0, 35.565]], "sites_fractional": [["Ga", 0.0225, 0.0255, 0.4086], ["In", 0.2201, 0.2273, 0.4088], ["Ga", 0.0145, 0.5273, 0.4021], ["In", 0.2418, 0.734, 0.4166], ["Ga", 0.5231, 0.0204, 0.4223], ["In", 0.7185, 0.2201, 0.4273], ["Ga", 0.5093, 0.5067, 0.4056], ["In", 0.7994, 0.8388, 0.4156], ["As", 0.1155, 0.3792, 0.3681], ["As", 0.3862, 0.1229, 0.375], ["As", 0.1191, 0.8703, 0.3736], ["As", 0.3847, 0.6341, 0.3706], ["As", 0.6228, 0.3625, 0.3744], ["As", 0.8827, 0.143, 0.3746], ["As", 0.6241, 0.8978, 0.3739], ["As", 0.8784, 0.6514, 0.3738], ["Ga", 0.9952, 0.2497, 0.3297], ["In", 0.2533, 0.0008, 0.3323], ["Ga", 0.0037, 0.7527, 0.3302], ["In", 0.2563, 0.5054, 0.3294], ["Ga", 0.5004, 0.2492, 0.3331], ["In", 0.7602, 0.0139, 0.331], ["Ga", 0.5076, 0.7584, 0.3322], ["In", 0.7484, 0.5001, 0.3338], ["As", 0.1151, 0.125, 0.2899], ["As", 0.385, 0.375, 0.2899], ["As", 0.1151, 0.625, 0.2899], ["As", 0.385, 0.875, 0.2899], ["As", 0.6151, 0.125, 0.2899], ["As", 0.885, 0.375, 0.2899], ["As", 0.6151, 0.625, 0.2899], ["As", 0.885, 0.875, 0.2899], ["Ga", 0.0, 0.0, 0.2485], ["In", 0.25, 0.25, 0.2485], ["Ga", 0.0, 0.5, 0.2485], ["In", 0.25, 0.75, 0.2485], ["Ga", 0.5, 0.0, 0.2485], ["In", 0.75, 0.25, 0.2485], ["Ga", 0.5, 0.5, 0.2485], ["In", 0.75, 0.75, 0.2485], ["As", 0.1151, 0.375, 0.207], ["As", 0.385, 0.125, 0.207], ["As", 0.1151, 0.875, 0.207], ["As", 0.385, 0.625, 0.207], ["As", 0.6151, 0.375, 0.207], ["As", 0.885, 0.125, 0.207], ["As", 0.6151, 0.875, 0.207], ["As", 0.885, 0.625, 0.207], ["Ga", 0.0, 0.25, 0.1656], ["In", 0.25, 0.0, 0.1656], ["Ga", 0.0, 0.75, 0.1656], ["In", 0.25, 0.5, 0.1656], ["Ga", 0.5, 0.25, 0.1656], ["In", 0.75, 0.0, 0.1656], ["Ga", 0.5, 0.75, 0.1656], ["In", 0.75, 0.5, 0.1656], ["As", 0.1151, 0.125, 0.1242], ["As", 0.385, 0.375, 0.1242], ["As", 0.1151, 0.625, 0.1242], ["As", 0.385, 0.875, 0.1242], ["As", 0.6151, 0.125, 0.1242], ["As", 0.885, 0.375, 0.1242], ["As", 0.6151, 0.625, 0.1242], ["As", 0.885, 0.875, 0.1242], ["Ga", 0.0068, 0.9959, 0.0839], ["In", 0.2472, 0.2472, 0.0854], ["Ga", 0.9906, 0.5054, 0.0827], ["In", 0.2483, 0.7512, 0.0815], ["Ga", 0.5006, 0.9991, 0.0839], ["In", 0.7563, 0.2451, 0.0841], ["Ga", 0.495, 0.5087, 0.0843], ["In", 0.7434, 0.7513, 0.0803], ["As", 0.1081, 0.3698, 0.0464], ["As", 0.3815, 0.1245, 0.0452], ["As", 0.1319, 0.8969, 0.041], ["As", 0.3977, 0.6408, 0.0411], ["As", 0.6279, 0.3877, 0.0489], ["As", 0.8899, 0.1199, 0.0418], ["As", 0.5921, 0.8762, 0.0375], ["As", 0.8846, 0.632, 0.0368], ["Ga", 0.9838, 0.2671, 0.0031], ["In", 0.276, 0.0352, 0.9881], ["Ga", 0.9952, 0.7957, 0.0024], ["In", 0.2648, 0.4931, 0.0141], ["Ga", 0.4973, 0.2678, 0.0157], ["In", 0.7708, 0.9669, 0.007], ["Ga", 0.4584, 0.8114, 0.9799], ["In", 0.7076, 0.5377, 0.9995], ["O", 0.0439, 0.3528, 0.7519], ["O", 0.8043, 0.3156, 0.4666], ["O", 0.8076, 0.9668, 0.5813], ["O", 0.658, 0.8323, 0.5459], ["O", 0.6726, 0.8092, 0.7141], ["O", 0.7883, 0.9371, 0.8794], ["O", 0.4197, 0.4564, 0.4447], ["O", 0.1978, 0.7988, 0.8982], ["B", 0.6849, 0.1684, 0.5507], ["O", 0.7175, 0.6747, 0.8342], ["O", 0.4918, 0.157, 0.6091], ["Si", 0.032, 0.158, 0.531], ["O", 0.5589, 0.2076, 0.9731], ["Si", 0.9301, 0.2197, 0.932], ["Si", 0.586, 0.5492, 0.5948], ["Si", 0.4594, 0.4386, 0.957], ["O", 0.3163, 0.3765, 0.6622], ["O", 0.3654, 0.0641, 0.736], ["O", 0.8944, 0.0865, 0.9246], ["O", 0.3131, 0.763, 0.4668], ["O", 0.5941, 0.8741, 0.842], ["O", 0.7033, 0.2704, 0.8128], ["O", 0.3411, 0.5146, 0.795], ["Si", 0.623, 0.6021, 0.8112], ["O", 0.1353, 0.5953, 0.7939], ["Si", 0.2624, 0.4841, 0.9081], ["O", 0.1804, 0.4598, 0.6217], ["O", 0.3208, 0.5086, 0.8686], ["Si", 0.6573, 0.9158, 0.6867], ["B", 0.5135, 0.2311, 0.9388], ["Si", 0.8611, 0.4316, 0.4764], ["O", 0.4429, 0.8085, 0.5239], ["Si", 0.1482, 0.3547, 0.7231], ["Si", 0.705, 0.7475, 0.7525], ["O", 0.3499, 0.065, 0.5605], ["O", 0.8686, 0.2847, 0.9664], ["B", 0.3086, 0.0274, 0.8631], ["O", 0.2074, 0.2296, 0.7217], ["O", 0.4873, 0.4797, 0.6928], ["Si", 0.02, 0.4313, 0.5401], ["O", 0.8816, 0.7157, 0.8878], ["Si", 0.4631, 0.5861, 0.6654], ["O", 0.9451, 0.2799, 0.8911], ["B", 0.0847, 0.5212, 0.6132], ["B", 0.5582, 0.1995, 0.6373], ["O", 0.0086, 0.7596, 0.764], ["O", 0.82, 0.527, 0.8792], ["O", 0.4767, 0.5397, 0.6217], ["Si", 0.8392, 0.6391, 0.8511], ["O", 0.3188, 0.7631, 0.963], ["Si", 0.943, 0.6996, 0.7289], ["Si", 0.9746, 0.2959, 0.7855], ["Si", 0.1296, 0.8725, 0.8669], ["O", 0.0982, 0.7917, 0.8315], ["O", 0.9481, 0.5663, 0.9425], ["Si", 0.7908, 0.2321, 0.7368], ["Si", 0.4698, 0.0135, 0.9199], ["O", 0.0524, 0.6126, 0.6354], ["O", 0.5122, 0.5657, 0.835], ["O", 0.5927, 0.6285, 0.4897], ["O", 0.2687, 0.1769, 0.6181], ["O", 0.4861, 0.9124, 0.457], ["O", 0.7428, 0.6331, 0.9441], ["O", 0.1099, 0.5014, 0.5128], ["O", 0.3061, 0.2292, 0.7845], ["O", 0.4868, 0.3391, 0.927], ["Si", 0.8675, 0.0222, 0.4769], ["Si", 0.4344, 0.3542, 0.6845], ["O", 0.3648, 0.848, 0.7157], ["O", 0.3075, 0.9671, 0.4963], ["O", 0.4904, 0.1468, 0.914], ["Si", 0.3947, 0.2199, 0.819], ["O", 0.3975, 0.3774, 0.994], ["O", 0.5564, 0.1623, 0.4347], ["O", 0.7822, 0.1863, 0.5706], ["O", 0.5098, 0.7803, 0.5973], ["O", 0.3455, 0.1289, 0.8486], ["O", 0.1545, 0.5692, 0.911], ["O", 0.0612, 0.2243, 0.9524], ["O", 0.5872, 0.7406, 0.9644], ["O", 0.0148, 0.9195, 0.8875], ["O", 0.7459, 0.755, 0.461], ["B", 0.6568, 0.7148, 0.9362], ["Si", 0.6236, 0.9235, 0.8002], ["O", 0.8188, 0.2191, 0.6932], ["O", 0.4215, 0.2797, 0.7221], ["O", 0.1541, 0.1018, 0.5255], ["Si", 0.2425, 0.5594, 0.7678], ["O", 0.679, 0.0449, 0.8104], ["O", 0.0469, 0.2959, 0.5365], ["O", 0.8957, 0.4487, 0.5208], ["O", 0.6866, 0.4865, 0.8023], ["O", 0.5375, 0.9755, 0.6979], ["O", 0.9908, 0.4438, 0.4533], ["O", 0.8766, 0.1093, 0.6338], ["B", 0.3588, 0.292, 0.5228], ["B", 0.206, 0.4061, 0.6547], ["O", 0.3541, 0.5152, 0.941], ["O", 0.6612, 0.8652, 0.6439], ["O", 0.5251, 0.2897, 0.6582], ["O", 0.5516, 0.6906, 0.6675], ["O", 0.9489, 0.1174, 0.4972], ["Si", 0.8656, 0.0897, 0.5894], ["O", 0.6227, 0.6075, 0.418], ["Si", 0.7334, 0.9477, 0.5432], ["O", 0.1701, 0.7539, 0.6847], ["O", 0.9387, 0.0924, 0.8531], ["O", 0.228, 0.4567, 0.7381], ["O", 0.9341, 0.9412, 0.4449], ["Si", 0.3735, 0.1728, 0.5873], ["Si", 0.0485, 0.6984, 0.8028], ["O", 0.2264, 0.4027, 0.4585], ["O", 0.2803, 0.6726, 0.7458], ["O", 0.5677, 0.5098, 0.9678], ["O", 0.8163, 0.6711, 0.7437], ["O", 0.5501, 0.6166, 0.5527], ["O", 0.8962, 0.1986, 0.7651], ["Si", 0.6036, 0.7501, 0.6303], ["O", 0.0936, 0.7307, 0.9597], ["Si", 0.6615, 0.8828, 0.8818], ["O", 0.7262, 0.8499, 0.7821], ["O", 0.6749, 0.6428, 0.611], ["O", 0.5144, 0.9271, 0.7709], ["O", 0.1193, 0.3844, 0.6793], ["O", 0.0525, 0.253, 0.8205], ["B", 0.6218, 0.3744, 0.5481], ["O", 0.7587, 0.0069, 0.6887], ["O", 0.2172, 0.3562, 0.9147], ["O", 0.949, 0.7647, 0.6875], ["B", 0.208, 0.0912, 0.6311], ["Si", 0.9064, 0.0034, 0.8866], ["Si", 0.0817, 0.5925, 0.9486], ["Si", 0.4444, 0.952, 0.731], ["O", 0.6606, 0.15, 0.6427], ["O", 0.6203, 0.2619, 0.5415], ["O", 0.1232, 0.5175, 0.9823], ["O", 0.3716, 0.9747, 0.8907], ["B", 0.5819, 0.5585, 0.5181], ["O", 0.6056, 0.4468, 0.5182], ["O", 0.7884, 0.5396, 0.4638], ["Si", 0.2865, 0.0791, 0.5198], ["Si", 0.7597, 0.3804, 0.7923], ["O", 0.632, 0.4252, 0.5832], ["Si", 0.0569, 0.6802, 0.6754], ["O", 0.4347, 0.9657, 0.9621], ["O", 0.6046, 0.6698, 0.7715], ["O", 0.1268, 0.5949, 0.438], ["O", 0.1721, 0.9389, 0.9557], ["O", 0.9878, 0.1075, 0.5708], ["O", 0.7602, 0.3633, 0.7468], ["Si", 0.1806, 0.228, 0.9254], ["Si", 0.6413, 0.1642, 0.7929], ["O", 0.0248, 0.4912, 0.5813], ["O", 0.1229, 0.1113, 0.4341], ["Si", 0.5377, 0.772, 0.5526], ["O", 0.3455, 0.6452, 0.6756], ["O", 0.3689, 0.3947, 0.5058], ["Si", 0.6897, 0.6338, 0.456], ["O", 0.0262, 0.5968, 0.7124], ["O", 0.6595, 0.7576, 0.901], ["Si", 0.3272, 0.1955, 0.7409], ["Si", 0.2055, 0.8136, 0.9434], ["O", 0.3372, 0.197, 0.5016], ["Si", 0.1205, 0.4882, 0.4677], ["O", 0.2108, 0.9751, 0.8512], ["O", 0.9366, 0.6374, 0.8203], ["O", 0.8737, 0.858, 0.98], ["O", 0.3708, 0.2872, 0.5615], ["Si", 0.0194, 0.2016, 0.8609], ["Si", 0.2911, 0.735, 0.7056], ["B", 0.3437, 0.4187, 0.4686], ["O", 0.1323, 0.1725, 0.8862], ["O", 0.8237, 0.9365, 0.5098], ["O", 0.5917, 0.9575, 0.9117], ["O", 0.4248, 0.3447, 0.8356], ["O", 0.6779, 0.1604, 0.7487], ["Si", 0.8494, 0.6087, 0.9153], ["O", 0.6525, 0.0617, 0.5392], ["O", 0.2744, 0.1652, 0.9491], ["Si", 0.7779, 0.1217, 0.6645], ["O", 0.155, 0.012, 0.6442], ["Si", 0.3897, 0.8622, 0.484], ["Si", 0.402, 0.481, 0.8335], ["O", 0.8909, 0.389, 0.8051], ["O", 0.5074, 0.1712, 0.7992], ["O", 0.762, 0.0701, 0.4548]]}, "structure_after_r2scan": {"lattice_angstrom": [[11.782, 0.0, 0.0], [0.0, 11.782, 0.0], [0.0, 0.0, 35.565]], "sites_fractional": [["Ga", 0.0276, 0.0212, 0.408], ["In", 0.224, 0.2252, 0.4088], ["Ga", 0.0152, 0.5209, 0.4004], ["In", 0.2397, 0.7249, 0.4154], ["Ga", 0.5213, 0.0124, 0.4202], ["In", 0.7195, 0.2088, 0.4265], ["Ga", 0.5111, 0.5029, 0.4047], ["In", 0.8059, 0.8367, 0.4143], ["As", 0.1171, 0.3738, 0.3672], ["As", 0.3872, 0.1205, 0.3745], ["As", 0.1205, 0.8656, 0.3731], ["As", 0.3876, 0.6323, 0.3704], ["As", 0.6228, 0.3565, 0.3745], ["As", 0.8855, 0.1397, 0.3747], ["As", 0.6269, 0.891, 0.3736], ["As", 0.8801, 0.6474, 0.373], ["Ga", 0.9945, 0.2479, 0.3292], ["In", 0.2525, 0.0, 0.332], ["Ga", 0.0031, 0.7512, 0.3295], ["In", 0.2566, 0.5052, 0.3295], ["Ga", 0.4998, 0.2483, 0.3322], ["In", 0.7592, 0.0124, 0.3309], ["Ga", 0.509, 0.7579, 0.3318], ["In", 0.7465, 0.4973, 0.3341], ["As", 0.1151, 0.125, 0.2899], ["As", 0.385, 0.375, 0.2899], ["As", 0.1151, 0.625, 0.2899], ["As", 0.385, 0.875, 0.2899], ["As", 0.6151, 0.125, 0.2899], ["As", 0.885, 0.375, 0.2899], ["As", 0.6151, 0.625, 0.2899], ["As", 0.885, 0.875, 0.2899], ["Ga", 0.0, 0.0, 0.2485], ["In", 0.25, 0.25, 0.2485], ["Ga", 0.0, 0.5, 0.2485], ["In", 0.25, 0.75, 0.2485], ["Ga", 0.5, 0.0, 0.2485], ["In", 0.75, 0.25, 0.2485], ["Ga", 0.5, 0.5, 0.2485], ["In", 0.75, 0.75, 0.2485], ["As", 0.1151, 0.375, 0.207], ["As", 0.385, 0.125, 0.207], ["As", 0.1151, 0.875, 0.207], ["As", 0.385, 0.625, 0.207], ["As", 0.6151, 0.375, 0.207], ["As", 0.885, 0.125, 0.207], ["As", 0.6151, 0.875, 0.207], ["As", 0.885, 0.625, 0.207], ["Ga", 0.0, 0.25, 0.1656], ["In", 0.25, 0.0, 0.1656], ["Ga", 0.0, 0.75, 0.1656], ["In", 0.25, 0.5, 0.1656], ["Ga", 0.5, 0.25, 0.1656], ["In", 0.75, 0.0, 0.1656], ["Ga", 0.5, 0.75, 0.1656], ["In", 0.75, 0.5, 0.1656], ["As", 0.1151, 0.125, 0.1242], ["As", 0.385, 0.375, 0.1242], ["As", 0.1151, 0.625, 0.1242], ["As", 0.385, 0.875, 0.1242], ["As", 0.6151, 0.125, 0.1242], ["As", 0.885, 0.375, 0.1242], ["As", 0.6151, 0.625, 0.1242], ["As", 0.885, 0.875, 0.1242], ["Ga", 0.0099, 0.9931, 0.0835], ["In", 0.2456, 0.2477, 0.0845], ["Ga", 0.9904, 0.5053, 0.0825], ["In", 0.25, 0.7502, 0.0811], ["Ga", 0.4994, 0.0004, 0.0832], ["In", 0.7565, 0.2451, 0.0834], ["Ga", 0.495, 0.5074, 0.0847], ["In", 0.7467, 0.7488, 0.0806], ["As", 0.1034, 0.3674, 0.0444], ["As", 0.3814, 0.1268, 0.0429], ["As", 0.136, 0.8972, 0.0396], ["As", 0.4022, 0.6387, 0.0413], ["As", 0.624, 0.3855, 0.0475], ["As", 0.8914, 0.1169, 0.0414], ["As", 0.5947, 0.8765, 0.0371], ["As", 0.8827, 0.628, 0.0357], ["Ga", 0.9852, 0.2567, 0.0003], ["In", 0.2898, 0.0401, 0.9831], ["Ga", 0.996, 0.7907, 0.0037], ["In", 0.2698, 0.4872, 0.016], ["Ga", 0.4948, 0.2705, 0.012], ["In", 0.7747, 0.964, 0.005], ["Ga", 0.4728, 0.8185, 0.9794], ["In", 0.6971, 0.539, 0.9994], ["O", 0.0458, 0.3374, 0.7481], ["O", 0.8055, 0.3053, 0.4654], ["O", 0.8026, 0.9541, 0.579], ["O", 0.6578, 0.8207, 0.5418], ["O", 0.6814, 0.7773, 0.7119], ["O", 0.7991, 0.9175, 0.8745], ["O", 0.4227, 0.4545, 0.4449], ["O", 0.2157, 0.7933, 0.8987], ["B", 0.6835, 0.1571, 0.5475], ["O", 0.7342, 0.645, 0.8328], ["O", 0.4972, 0.1367, 0.6049], ["Si", 0.0316, 0.1464, 0.5305], ["O", 0.5555, 0.2059, 0.9699], ["Si", 0.9376, 0.201, 0.9284], ["Si", 0.5785, 0.5354, 0.5914], ["Si", 0.4584, 0.4382, 0.9516], ["O", 0.32, 0.3602, 0.6581], ["O", 0.3708, 0.0467, 0.7337], ["O", 0.9059, 0.0669, 0.9205], ["O", 0.3111, 0.7489, 0.4659], ["O", 0.6012, 0.8431, 0.8398], ["O", 0.7143, 0.2462, 0.8121], ["O", 0.3642, 0.511, 0.7896], ["Si", 0.629, 0.5821, 0.8121], ["O", 0.1477, 0.5683, 0.7943], ["Si", 0.2594, 0.4819, 0.9025], ["O", 0.1814, 0.4488, 0.6199], ["O", 0.3081, 0.5021, 0.8608], ["Si", 0.6627, 0.8881, 0.6863], ["B", 0.5178, 0.2294, 0.9347], ["Si", 0.8647, 0.4204, 0.4748], ["O", 0.4412, 0.8008, 0.5217], ["Si", 0.1541, 0.338, 0.7211], ["Si", 0.7113, 0.7274, 0.7526], ["O", 0.3534, 0.0493, 0.5565], ["O", 0.8728, 0.2629, 0.9625], ["B", 0.3173, 0.0181, 0.8599], ["O", 0.2122, 0.2125, 0.7182], ["O", 0.4904, 0.4631, 0.6881], ["Si", 0.0231, 0.4193, 0.5385], ["O", 0.8897, 0.7019, 0.888], ["Si", 0.4578, 0.5707, 0.6621], ["O", 0.9463, 0.2613, 0.8872], ["B", 0.0838, 0.5081, 0.612], ["B", 0.5597, 0.1783, 0.6344], ["O", 0.0206, 0.7339, 0.7658], ["O", 0.8348, 0.5098, 0.8827], ["O", 0.4677, 0.5288, 0.6177], ["Si", 0.8536, 0.6168, 0.8528], ["O", 0.3326, 0.7675, 0.9642], ["Si", 0.9503, 0.6779, 0.7312], ["Si", 0.9751, 0.2846, 0.7821], ["Si", 0.1453, 0.8564, 0.8658], ["O", 0.1203, 0.7677, 0.8316], ["O", 0.9591, 0.5653, 0.9457], ["Si", 0.7891, 0.2105, 0.7357], ["Si", 0.4847, 0.0114, 0.9153], ["O", 0.0476, 0.5958, 0.6351], ["O", 0.5176, 0.5554, 0.8372], ["O", 0.6025, 0.6238, 0.4882], ["O", 0.2751, 0.1588, 0.6153], ["O", 0.4819, 0.9, 0.4536], ["O", 0.7516, 0.6268, 0.9448], ["O", 0.1133, 0.4881, 0.5112], ["O", 0.3116, 0.219, 0.7804], ["O", 0.4883, 0.3359, 0.9225], ["Si", 0.8733, 0.0115, 0.4752], ["Si", 0.4388, 0.337, 0.6798], ["O", 0.3624, 0.8299, 0.7136], ["O", 0.3028, 0.9564, 0.4921], ["O", 0.5082, 0.1441, 0.9089], ["Si", 0.3975, 0.2126, 0.8158], ["O", 0.3957, 0.3794, 0.9888], ["O", 0.5591, 0.1509, 0.4355], ["O", 0.7745, 0.1738, 0.5708], ["O", 0.5117, 0.7708, 0.5942], ["O", 0.3478, 0.1209, 0.8447], ["O", 0.1526, 0.5685, 0.9066], ["O", 0.0689, 0.2131, 0.948], ["O", 0.5988, 0.7393, 0.9641], ["O", 0.0256, 0.9005, 0.8836], ["O", 0.7557, 0.7473, 0.4589], ["B", 0.6661, 0.7078, 0.936], ["Si", 0.621, 0.9019, 0.799], ["O", 0.813, 0.1974, 0.6918], ["O", 0.427, 0.2587, 0.7167], ["O", 0.1521, 0.0853, 0.5262], ["Si", 0.252, 0.5411, 0.766], ["O", 0.6666, 0.0247, 0.8122], ["O", 0.0508, 0.2836, 0.5361], ["O", 0.8991, 0.4356, 0.5193], ["O", 0.673, 0.4587, 0.8011], ["O", 0.5427, 0.9461, 0.6979], ["O", 0.9939, 0.4302, 0.4519], ["O", 0.8719, 0.0896, 0.6327], ["B", 0.3572, 0.2785, 0.5205], ["B", 0.21, 0.3937, 0.6523], ["O", 0.3596, 0.5142, 0.9319], ["O", 0.6656, 0.844, 0.6426], ["O", 0.5277, 0.2745, 0.6524], ["O", 0.542, 0.6784, 0.6642], ["O", 0.9493, 0.11, 0.4962], ["Si", 0.8597, 0.0764, 0.5881], ["O", 0.6283, 0.6004, 0.4166], ["Si", 0.7336, 0.9359, 0.5398], ["O", 0.167, 0.7389, 0.6818], ["O", 0.9494, 0.0731, 0.8489], ["O", 0.2375, 0.4343, 0.7379], ["O", 0.9448, 0.9325, 0.4444], ["Si", 0.3779, 0.1549, 0.5839], ["Si", 0.0644, 0.6737, 0.8046], ["O", 0.2299, 0.3931, 0.4564], ["O", 0.2715, 0.6565, 0.7429], ["O", 0.5675, 0.5085, 0.9627], ["O", 0.8245, 0.6507, 0.7471], ["O", 0.5477, 0.6055, 0.5496], ["O", 0.8993, 0.1846, 0.7623], ["Si", 0.601, 0.7344, 0.6277], ["O", 0.1076, 0.7275, 0.9594], ["Si", 0.6712, 0.8663, 0.8789], ["O", 0.7272, 0.839, 0.7787], ["O", 0.6692, 0.625, 0.6088], ["O", 0.5103, 0.9045, 0.7703], ["O", 0.1259, 0.3729, 0.6778], ["O", 0.052, 0.2428, 0.817], ["B", 0.6204, 0.3632, 0.544], ["O", 0.7628, 0.981, 0.6883], ["O", 0.2135, 0.354, 0.9092], ["O", 0.9486, 0.7446, 0.69], ["B", 0.2258, 0.0787, 0.6351], ["Si", 0.9171, 0.9845, 0.8826], ["Si", 0.0946, 0.5911, 0.9473], ["Si", 0.4447, 0.9306, 0.7298], ["O", 0.6544, 0.1201, 0.6439], ["O", 0.6224, 0.251, 0.5367], ["O", 0.1478, 0.5094, 0.9769], ["O", 0.3862, 0.97, 0.8865], ["B", 0.5869, 0.5501, 0.5152], ["O", 0.6104, 0.4382, 0.5145], ["O", 0.7954, 0.5306, 0.4618], ["Si", 0.2833, 0.0658, 0.517], ["Si", 0.7565, 0.3608, 0.7904], ["O", 0.6223, 0.4111, 0.5797], ["Si", 0.0543, 0.6616, 0.6753], ["O", 0.4494, 0.9688, 0.9577], ["O", 0.6114, 0.6526, 0.7728], ["O", 0.1272, 0.5848, 0.4369], ["O", 0.1826, 0.9388, 0.9539], ["O", 0.9819, 0.0969, 0.5698], ["O", 0.7503, 0.3399, 0.7451], ["Si", 0.1857, 0.224, 0.9204], ["Si", 0.6436, 0.1445, 0.7928], ["O", 0.0262, 0.4798, 0.5796], ["O", 0.1262, 0.1083, 0.4335], ["Si", 0.5373, 0.7622, 0.5494], ["O", 0.3392, 0.6242, 0.6742], ["O", 0.3707, 0.3818, 0.5044], ["Si", 0.6985, 0.6267, 0.4539], ["O", 0.0311, 0.5767, 0.7124], ["O", 0.6674, 0.7449, 0.9], ["Si", 0.3325, 0.1788, 0.7375], ["Si", 0.2174, 0.8117, 0.9441], ["O", 0.3294, 0.1859, 0.499], ["Si", 0.122, 0.4768, 0.466], ["O", 0.2214, 0.961, 0.8487], ["O", 0.9546, 0.6133, 0.8232], ["O", 0.8789, 0.8537, 0.9789], ["O", 0.3734, 0.2705, 0.5591], ["Si", 0.0235, 0.1865, 0.8573], ["Si", 0.2869, 0.7186, 0.7032], ["B", 0.3466, 0.4111, 0.4675], ["O", 0.1392, 0.1644, 0.8814], ["O", 0.8286, 0.9255, 0.5079], ["O", 0.6038, 0.9508, 0.906], ["O", 0.4245, 0.3373, 0.8326], ["O", 0.6832, 0.1316, 0.749], ["Si", 0.8601, 0.5991, 0.9175], ["O", 0.6547, 0.0509, 0.5346], ["O", 0.2859, 0.165, 0.9423], ["Si", 0.7749, 0.0967, 0.6641], ["O", 0.1825, 0.0052, 0.6543], ["Si", 0.3869, 0.851, 0.4813], ["Si", 0.4058, 0.4741, 0.8309], ["O", 0.8893, 0.3796, 0.7999], ["O", 0.5111, 0.1673, 0.7957], ["O", 0.7685, 0.0546, 0.4514]]}, "definitions": "The barrier for holes is the channel's valence edge less the insulator's, and that for electrons is the insulator's conduction edge less the channel's. By our own rule, the glass's valence edge passes over one filled level for every 20 anions, which in oxides usually puts it 0.2 to 0.7 eV under the highest, and with nitrogen can put it further. Its conduction edge passes over up to as many empty levels that are spread over fewer than ten atoms.", "run_times": ["r²SCAN and HSE06 on the channel's crystal in our DFT code (8 atoms): 279 s on 16 vCPUs (AMD EPYC).", "melt, quench and vibrations of the glass with PET-MAD, 6 runs (116 atoms): 1,017 to 2,958 s each on 4 vCPUs (AMD EPYC, Intel Xeon).", "r²SCAN relaxation of the glass in our DFT code, 6 runs (116 atoms): 87 to 425 s each on 16 vCPUs (AMD EPYC, Intel Xeon).", "levels of the glass in our DFT code, once with HSE06 and twice with dielectric-dependent PBE0, 6 runs (116 atoms): 215 to 599 s each on 16 vCPUs (AMD EPYC, Intel Xeon).", "melt and quench of the insulator on the channel with PET-MAD, 10 runs (274 atoms): 664 to 2,406 s each on 16 vCPUs (AMD EPYC, Intel Xeon).", "r²SCAN relaxation of the stack in our DFT code, 10 runs (274 atoms): 222 to 612 s each on 16 vCPUs (AMD EPYC, Intel Xeon)."]}